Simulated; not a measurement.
{"formula": "Y2PdZn5", "space_group": "Cmcm", "property": "orbital make-up of the electronic states", "method": {"name": "r²SCAN, with Löwdin's projections of the states", "program": "our DFT code", "known_error": "In our tests on 61 crystals, our DFT code and VASP agreed within 0.05 eV on a centre and 1 point on a share nine times in ten, but another choice of orbitals often changes a share by 10 to 60% of itself, and typically moves a centre by 0.1 eV, or by 0.3 for an early metal's d and 0.7 for a metal's p."}, "notes": ["Our DFT code projects the states on free atoms' orbitals, made orthogonal by Löwdin's method, and our own script averages over energy, so counts and shares are approximate.", "A shell's centre is the mean energy of the middle 80% of its filled states, over all its element's atoms, and its marks are the means around their 10% and 90% points. Its count includes its share of the bonds, so a formally empty shell has one too.", "In our tests against measurement (in arXiv:1505.05245 and arXiv:2007.11150), r²SCAN put the d states of Zn and Cd 1.6 to 3.2 eV too high.", "Energies are from the Fermi level, and states are counted down to −12 eV, or −17 for Y 4d and Zn 3d. A shell may have gaps between its marks, so its centre is a mean and needn't be a level. Weight in a distant band can pull a mark far out, and the centre too.", "Densities of states are of both spins, and are converged to about 5%, except beside narrow peaks and in dips. Those at the Fermi level are averaged over about 0.1 eV, so beside a steep edge they take in its tail.", "The d shell of Y is wide enough to take in part of the neighbours' states, so its weight in the filled states and at the Fermi level can be too high."], "caution": "Some of these results are doubtful; see the notes after them.", "structure": {"cell": {"a": 4.156, "b": 15.981, "c": 8.905}, "sites": [["Y", "4a", 0, 0, 0], ["Y", "4c", 0, 0.1902, 0.25], ["Pd", "4c", 0, 0.5518, 0.25], ["Zn", "4c", 0, 0.3943, 0.25], ["Zn", "8f", 0, 0.1909, 0.6087], ["Zn", "8f", 0, 0.3507, 0.5202]], "relaxed_in": "r²SCAN", "starting_structure": "a calculated one from the Alexandria database"}, "values": {"filled_shells": {"Y 4d": {"electrons_per_atom": 2.4, "centre_eV": -2.09, "lower_mark_eV": -5.8, "upper_mark_eV": -0.3}, "Pd 4d": {"electrons_per_atom": 9.4, "centre_eV": -3.19, "lower_mark_eV": -4.0, "upper_mark_eV": -2.3}, "Zn 3d": {"electrons_per_atom": 10.0, "centre_eV": -7.43, "lower_mark_eV": -8.0, "upper_mark_eV": -6.9}}, "states_at_the_fermi_level_per_eV_per_atom": 0.43, "mean_states_per_eV_per_atom_in_ranges_from_the_fermi_level": {"−1.5 to 0 eV": 0.47, "−0.3 to 0 eV": 0.48, "0 to 0.3 eV": 0.44, "0 to 1.5 eV": 0.45}, "shares_at_the_fermi_level_percent": {"Y 4d": 49, "Pd 4d": 4, "Zn 3d": 1, "the rest": 46}, "states_at_the_fermi_level_per_eV_per_atom_of_its_element": {"Y 4d": 0.85, "Pd 4d": 0.14, "Zn 3d": 0.008}}, "ground_state": {"method": "r²SCAN", "program": "our DFT code", "energy_above_hull_meV_per_atom": 40, "magnetic_order": "none"}, "notes_on_the_results": {"notes": ["Within 1.5 eV of the Fermi level the density of states, per eV and atom and averaged over about 0.1 eV, is highest (0.63) at −0.45 eV. Within 1.5 eV of the Fermi level it is lowest (0.32) at +1.20 eV.", "The rest of the states lies in shells that aren't named, such as most elements' outer s, or in no orbital, as between the atoms. At the Fermi level it is so large that the named shells are a poor description. Most metals' empty p shells aren't projected on, so their neighbours' counts and shares take in part of that weight."]}, "run_times": {"this_property": ["Our DFT code, r²SCAN single point with density of states (16 atoms, 324 k-points, 2,048-point k-mesh for the density of states): 2.0 min on 16 vCPUs (Intel Xeon)."]}}